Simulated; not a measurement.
{"formula": "CsSbO2", "space_group": "C2/c", "property": "large polarons", "method": {"name": "r²SCAN, by Fröhlich's model and Feynman's solution of it, from the band masses, the Born charges and the vibrations at Γ", "program": "dft", "known_error": "In our tests on six simple semiconductors and halides, the electrons' coupling lay within 20% of the value that follows from measurements in five (listed by Devreese, arXiv:cond-mat/0004497) and was half of it in CuCl (whose measured phonon we took from memory), and holes, edges of d or f bands and compounds of Pb, Bi or Po weren't tested."}, "notes": ["Spin–orbit coupling is left out. Where an edge is made of the levels of Sb, other than s levels, it can change that carrier's mass severalfold, and the other values change with the mass.", "Masses are in electron masses, at the polar phonons' energy from each band edge, and α is the Fröhlich coupling. The model leaves out short-range forces, which can trap a carrier whatever its α.", "Here k is in the reciprocal vectors of the cell that is given.", "The remaining notes are on the crystal's structure and ground state.", "The gap in r²SCAN is typically 20 to 30% too narrow, by our tests."], "structure": {"cell": {"a": 8.119, "b": 10.004, "c": 5.583, "beta": 121.77}, "sites": [["Cs", "4e", 0, 0.1478, 0.25], ["Sb", "4e", 0, 0.5797, 0.25], ["O", "8f", 0.1706, 0.4577, 0.2012]], "relaxed_in": "r²SCAN", "starting_structure": "a measured one from the Crystallography Open Database"}, "values": {"electron_frohlich_coupling": 3.78, "electron_polaron_binding_meV": 139, "electron_polaron_mass_m_e": 2.5, "hole_frohlich_coupling": null, "hole_polaron_binding_meV": null, "hole_polaron_mass_m_e": null, "mean_longitudinal_polar_phonon_meV": 35}, "ground_state": {"method": "r²SCAN", "program": "dft", "energy_above_hull_meV_per_atom": 0, "magnetic_order": "none"}, "notes_on_the_results": {"notes": ["ε∞ is 3.38 and ε₀ is 9.29, and 1/ε∞ − 1/ε₀, as a mean over directions, is 0.183. The longitudinal polar modes that screen most lie between 12 and 75 meV. One mean stands for them only roughly.", "Electrons, at a point near k = (0.75, 0, −0.04): the conductivity mass is 1.0, and α uses ⟨√m⟩² = 0.96. Summed over the polar modes, α is 3.78, and with a mean phonon of 35 meV the length √(ħ/2mω) is 10.7 Å. The polaron is bound by 139 meV, and its mass is 2.5.", "Holes, at a point near k = (0, 0.5, 0): the conductivity mass is 3.4, and α uses ⟨√m⟩² = 4.6. Summed over the polar modes, α is 8.55, and with a mean phonon of 32 meV the length √(ħ/2mω) is 5.1 Å. The polaron is bound by 341 meV, and its mass is 280. With the band's anisotropy, the coupling adds to the polaron's mass, to first order, as α = 11.66 would in a round band. By direction and band, the masses run from about 1.4 to 20 or more, so one mass stands for them only roughly. The polaron's binding and mass are unsure, since so strongly coupled a carrier may well trap itself and hop, which a large polaron's model doesn't describe. Many carriers would lie further from the edge than the band was followed, so the conductivity mass and the polaron's mass are rough. None of these numbers for the holes counts as a value, since in r²SCAN another valley at a point near k = (0.47, 0, −0.09), or a flat stretch of the band, lies within 0.05 eV of their edge, and the model leaves that out.", "Each band within 0.12 eV of an edge is calculated out to 0.4 Å⁻¹ from it, and interpolated smoothly between the calculated directions. The conductivity mass is from the carriers' mean squared speed in those bands, by Boltzmann's weights. Their kT is set to two fifths of the phonons' energy, so that a parabolic band's current would be carried at that energy.", "For the coupling and the range of masses, a band is taken as a parabola in each direction, which understates α and the polaron's mass where it flattens further out. Where it doesn't reach the phonons' energy, the parabola is fitted where it comes nearest to that, and is rough. In the coupling, a split-off band counts by its Boltzmann factor at 300 K, or is left out if it's over 0.04 eV away and flat in some direction. A polaron's mass is the conductivity mass times the factor that Feynman's whole solution gives for the ellipsoid that best fits its band."]}, "run_times": {"this_property": ["r²SCAN DFPT Γ-point phonons, permittivity and Born charges with their ground state (8 atoms, 80 k-points, further k-points of its own for the field's response): 22 s on 16 vCPUs (AMD EPYC).", "r²SCAN single point with band energies, 2 runs (8 atoms, 48 k-points): 9 s (bands at 196 k-points) and 10 s (bands at 197 k-points) on 16 vCPUs (AMD EPYC).", "r²SCAN single point with band energies, 3 runs (8 atoms, 48 k-points): from 6 s (bands at 1 k-point) to 6 s (bands at 10 k-points) on 4 vCPUs (AMD EPYC), summing to 18 s.", "r²SCAN single point with band energies (8 atoms, 48 k-points, bands at 10 k-points): 6 s on 4 vCPUs (Intel Xeon).", "Together these used 13 vCPU-minutes."]}}